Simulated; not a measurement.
{"formula": "SrFe2OS2", "space_group": "Pmmn", "property": "surface energy and band edges", "of": {"face": "(0 2 1)", "termination": "S, with FeO at 0.34 Å, S at 0.72 Å and Fe at 1.18 Å beneath it as cut"}, "method": {"name": "r²SCAN on a slab, with HSE06 for the band edges that are marked so", "program": "dft", "known_error": "Magnets with a gap are untested, and on ten faces of other crystals ionisation energies were on average 0.8 eV too low in r²SCAN and 0.4 eV off in HSE06, and up to 1.7 and 1.1 too low."}, "notes": ["The slab was started in the crystal's magnetic order, and no other was tried at the face.", "The band edges given are the crystal's own.", "The surface stress is rough: in our test on one face of a metal, it went from 0.8 to 1.9 N/m with the mesh and the thickness.", "The moments are sizes, for each element's outermost atoms, however deep those lie. Each is within a sphere whose radius is about 0.4 of its atom's shortest bond, so a change in that bond at the face changes the value by that alone.", "The cut breaks 9.9 Sr–S (3.11 to 3.18 Å) and 3.3 Fe–O (1.87 Å) bonds per nm², for the two new faces together.", "The slab's atoms weren't shaken in DFT, so any distortion that orders the orbitals at the face may have been missed. In our tests with a U on six faces whose ions have a choice of orbitals, shaking lowered two surface energies, by 12 and 23%.", "The slab is bare and stoichiometric. A learned potential (PET-OMat) chose its cut and starting positions, from which r²SCAN relaxed it, with its middle held. A reconstruction may have been missed.", "The remaining notes are on the crystal's structure and ground state.", "r²SCAN can choose the wrong magnetic order, or give one to a crystal that really has none."], "caution": "Some of these results are doubtful; see the notes after them.", "structure": {"origin_choice": 2, "cell": {"a": 3.857, "b": 9.212, "c": 6.323}, "sites": [["Sr", "2a", 0.25, 0.25, 0.0017], ["Fe", "4e", 0.25, 0.5704, 0.3847], ["O", "2b", 0.25, 0.75, 0.2462], ["S", "4e", 0.25, 0.5481, 0.7469]], "relaxed_in": "r²SCAN", "starting_structure": "a calculated one from the Materials Project", "slab": {"atoms": 120, "thickness_A": 18.6, "surface_cell": {"a": 7.71, "b": 15.65, "gamma": 89.1}}}, "values": {"surface_energy_J_per_m2": 0.63, "ionisation_energy_eV": 4.15, "electron_affinity_eV": 3.66, "ionisation_energy_hse06_eV": 5.46, "electron_affinity_hse06_eV": 2.94, "work_function_eV": 3.9, "gap_at_face_eV": 0.0, "tensile_surface_stress_averaged_over_directions_N_per_m": 0.1, "outer_atoms_move_out_from_slab_middle_A": {"S": -0.02}, "moment_within_spheres_of_topmost_atoms_μB": {"Fe": 2.85}, "their_moment_within_spheres_in_the_crystal_μB": {"Fe": 2.92}}, "ground_state": {"method": "r²SCAN", "program": "dft", "energy_above_hull_meV_per_atom": 0, "magnetic_order": "antiferromagnetic"}, "notes_on_the_results": {"notes": ["The slab has next to no gap. That may be because its faces have states of their own, but also because its d or f electrons have filled other orbitals than in the crystal, so all its values are doubtful.", "HSE06 was run on a mesh that is coarse for a slab with no gap, so its band edges are less sure.", "The remaining notes are on the crystal's structure and ground state.", "In its magnetic order, a distortion strains the crystal by up to 1.0% and shifts atoms by up to 0.05 Å, which is averaged out in the structure that is given.", "Without a U, the gap in r²SCAN of a compound with moments on an open d shell can be several times too narrow."]}, "run_times": {"this_property": ["The learned potential PET-OMat, first guess at the structure, which DFT may not use (24 atoms): 10 s on 4 vCPUs (AMD EPYC).", "The learned potential PET-OMat, screening and relaxations of candidate slabs, 3 runs (at most 96 atoms): from 65 s (1 face) to 4.4 min (13 faces) on 16 vCPUs, summing to 8.0 min.", "r²SCAN relaxation in a fixed cell, 7 runs (spin-polarised, cell with vacuum): from 80 s (72 atoms, 6 k-points, 6 steps) to 19 min (96 atoms, 6 k-points, 25 steps) on 16 vCPUs (AMD EPYC), summing to 44 min.", "r²SCAN relaxation in a fixed cell (144 atoms, 10 k-points, spin-polarised, cell with vacuum, 6 steps): 8.0 min on 32 vCPUs (AMD EPYC).", "r²SCAN single point, 12 runs (spin-polarised): from 27 s (24 atoms, 84 k-points) to 14 min (144 atoms, 21 k-points, cell with vacuum) on 16 vCPUs, summing to 50 min.", "HSE06 single point with band energies (24 atoms, 20 k-points, bands at 2 k-points, spin-polarised): 54 s on 16 vCPUs (AMD EPYC).", "r²SCAN single point with band energies (24 atoms, 20 k-points, bands at 1 k-point, spin-polarised): 24 s on 4 vCPUs (AMD EPYC).", "r²SCAN single point with band energies, 3 runs (spin-polarised): from 19 s (24 atoms, 54 k-points, bands at 1 k-point) to 20 min (120 atoms, 28 k-points, bands at 17 k-points, cell with vacuum) on 16 vCPUs (AMD EPYC), summing to 25 min.", "HSE06 single point, 3 runs (spin-polarised, cell with vacuum): from 7.7 min (72 atoms, 6 k-points) to 27 min (96 atoms, 3 k-points) on 32 vCPUs, summing to 56 min.", "Together these used 68 vCPU-hours.", "These runs were for 3 cuts of its faces together."]}}